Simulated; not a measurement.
{"formula": "TaNb3W4", "space_group": "Pmmm", "property": "Bader charges", "method": {"name": "r²SCAN, with Bader's analysis of the density", "program": "our DFT code", "known_error": "In our tests on over 100 crystals, our DFT code's and VASP's mean charges of an element differed by 0.01 e in the median, and by about 0.3 e at most, in perchlorates, where our DFT code's match a calculation with all the electrons."}, "notes": ["A Bader charge is not an oxidation state: in a salt it's usually smaller, and in an alloy it also counts how the atoms share the space.", "Our own script averages the atoms' charges, and gives any maximum of the density on a bond between two like atoms of a non-metal or metalloid to those atoms.", "Electrons between the atoms, as in an electride, count as an atom's unless the density has a maximum there.", "The values leave out spin–orbit coupling."], "structure": {"cell": {"a": 3.232, "b": 4.561, "c": 9.123}, "sites": [["Ta", "1a", 0, 0, 0], ["Nb", "1c", 0, 0, 0.5], ["Nb", "2r", 0, 0.5, 0.2493], ["W", "1f", 0.5, 0.5, 0], ["W", "1h", 0.5, 0.5, 0.5], ["W", "2s", 0.5, 0, 0.2503]], "relaxed_in": "r²SCAN", "starting_structure": "a calculated one from the Alexandria database"}, "values": {"mean_charges_e": {"Ta": 0.66, "Nb": 0.69, "W": -0.68}, "mean_basin_volumes_Å3": {"Ta": 14.9, "Nb": 14.3, "W": 19.2}}, "ground_state": {"method": "r²SCAN", "program": "our DFT code", "energy_above_hull_meV_per_atom": 27, "magnetic_order": "none"}, "run_times": {"this_property": ["Our DFT code, r²SCAN single point with Bader charges (8 atoms, 640 k-points): 35 s on 4 vCPUs (AMD EPYC)."]}}